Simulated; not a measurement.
{"title": "Next cycle's ligand exchange, on α-cristobalite SiO₂(101) with 4.9 single silanols per nm²: first LaCp₃ binds at O–H and loses Cp as CpH; then H₂O replaces the grafted group's Cp with OH, releasing CpH (twice); and in this step SiH₃(NiPr₂) binds at the grafted group's O–H and loses NiPr₂ as HNiPr₂", "sort": "next cycle's ligand exchange", "process": "Steps of this sort occur in a precursor's half-cycle of atomic layer deposition. These molecules and this surface are one of many combinations that were calculated for comparison, and need not be a working process.", "equation": "La–O–H* + SiH₃(NiPr₂) → La–O–SiH₃* + HNiPr₂", "notation": "A star marks what is bound to the surface. The atoms before a grafted atom count the surface's hydrogens that its ligands have taken, and it may be bonded to more. Cp is cyclopentadienyl and NiPr₂ is diisopropylamido.", "surface": "α-cristobalite SiO₂(101) with 4.9 single silanols per nm², carrying the product of O–H* + LaCp₃ → O–La(C₅H₅)₂* + CpH, and then of O–La(C₅H₅)₂* + H₂O → O–La(C₅H₅)(OH)* + CpH, and then of O–La(C₅H₅)(OH)* + H₂O → O–La(OH)₂* + CpH. As first prepared, its La atom was bonded to two O and two OH of the face's own", "molecules": ["LaCp₃, tris(cyclopentadienyl)lanthanum", "H₂O, water", "SiH₃(NiPr₂), (diisopropylamino)silane (DIPAS)", "HNiPr₂, diisopropylamine"], "series": [{"series": "on α-cristobalite SiO₂(101) with 4.9 single silanols per nm², at a grafted M–OH: SiH₃(NiPr₂) binds at O–H and loses NiPr₂ as HNiPr₂", "what_changes": "the hydroxide or amide that is grafted beneath", "here": "La(OH)₂"}], "method": {"slab": "The slab was cut from the bulk crystal, with two sheets of tetrahedra. Its lowest layers are held at the bulk's places, and their cut bonds are capped with H. Its top was annealed with the learned potential PET-MAD-S 1.6, and r²SCAN+rVV10 then chose among several forms. The cell has r²SCAN+rVV10's own lattice constants. For this record DFT relaxed all but the 40 held atoms of the slab's 116 (LaSi₃₂H₁₇O₆₆), in a periodic cell of 12.86 by 12.86 Å at 99° (1.63 nm²) that is 27.5 Å high. Any DFT that went into making the slab beforehand, as for its lattice constants, was done in our DFT code, another plane-wave PAW code.", "dft": "Plane-wave PAW DFT in VASP 6.6.1, with a cutoff of 500 eV, the Γ point alone, Gaussian smearing of 0.01 eV and a dipole correction. Each gas is one molecule in a box, at the same cutoff. The PAW datasets are VASP's C_GW_new, H_GW, La_GW, N_GW_new, O_GW_new and Si, whose projectors are applied in real space on slabs. Structures were converged on r²SCAN+rVV10's own forces, to 0.03 eV/Å unless a doubt says otherwise, by our optimiser, in which a learned potential only chooses the next point. Each energy is then a single point from a fresh start, with its total moment held at a whole number. Where a closed shell on a slab had orbitals that polarise easily, or a narrow gap, a start with opposed moments was tried too, and a triplet if that won, if the gap was narrow or, in r²SCAN+rVV10, if one atom had filled and empty levels close together. A molecule with a small gap was tried at other total moments. Other methods began from r²SCAN+rVV10's moments, and on a slab kept an open shell's total. The lowest state is given, and that search can miss a lower one. The values in HSE06-D3(BJ), rev-vdW-DF2 and RPBE are such single points on r²SCAN+rVV10's structures, and not those methods' own minima or saddles. RPBE has no dispersion term, so can put a state that dispersion binds, as it does a large adsorbed molecule, far too high. Short launches in RPBE start each run, seed its spins, and print the charges of r²SCAN+rVV10's orbitals, which they then hold still. Their energies and forces, of which VASP can warn, aren't used.", "search": "Paths were searched with the potential PET-MAD (PET-MAD-S 1.6, learned from r²SCAN without spin), with D3(BJ) added. From 4 choices of reacting atoms it relaxed 311 poses with the bonds half made, tried to climb from 46 of them to saddles, and drove the bonds from 20 other starts, and found 39 paths, repeats included. The choices were of these sorts: at an OH bonded to one La, with that group's own hydrogen; at an OH bonded to one La, whose proton is passed on by an OH bonded to one La and one Si. A second learned potential made 191 further searches for saddles and relaxed 200 poses of the adsorbed gas. 8 of the lowest paths were then tried in DFT. The record gives one that runs downhill from the gas if there is one, and otherwise the lowest, preferring those without side reactions. Each saddle has a negative curvature in DFT, and was followed down on both sides. A lower path, or another reaction altogether, may exist. Any barrier between the gas and the path's start wasn't searched for in DFT.", "zero_point_terms": "They are harmonic, from the vibrations of 14 atoms at and around the reacting bonds, with all the others held. Each is for r²SCAN+rVV10's own states, and needn't suit a method whose value is between others. None is given for a value whose free molecule isn't wholly among those atoms. DFT's are from central differences of 0.03 Å, which soften the turning of an X–H, so that a free H₂'s or HF's reads up to about 200i cm⁻¹. "}, "known_errors": ["This sort of step missed our check against measurements. Against 4 measured apparent activation energies, of silanes with silica's OH and of water with Al–CH₃, with zero-point terms added, r²SCAN+rVV10 was off by 0.27 eV on average (31% of their mean size), and too low in 2. On the same structures the error was 0.26 eV (30%) in HSE06-D3(BJ), 0.28 eV (33%) in rev-vdW-DF2, 0.48 eV (56%) in RPBE. Of 5 differences over 0.3 eV between those cases, r²SCAN+rVV10 had the right sign in 3, and was off by 0.45 eV (55%) on average. One reference was measured in supercritical CO₂, and one is our slope through two measured rates. No barrier of a metal precursor, or on a nitride, was checked. As a rough test of energies, one molecule's ligand exchanges in r²SCAN+rVV10 released this share of a whole cycle's measured heat, which includes the film's condensation: 72% for Al₂O₃. These checks, and any counts of repeated searches, are from calculations in our DFT code, another code. On our DFT code's structures for 81 cases, VASP's barriers and energies differed from that code's by a mean 0.016 eV in r²SCAN+rVV10 (1.4% of their mean size), by 0.009 eV or less in HSE06-D3(BJ) and RPBE (under 1%), and by 0.031 eV in rev-vdW-DF2 (3%). In the 38 quickest of 64 cases that were repeated whole, r²SCAN+rVV10's values differed by a median 0.013 eV (1%). But three of those searches ended with another path or site, and had values up to fourfold, or 1.5 eV, apart.", "In 97 random steps of this kind, searched with one potential, a second search with twice the tries found a path more than 0.1 eV lower, or one with no barrier, in 16, where barriers averaged 0.9 eV. Three slower ones hadn't ended, and neither search can find a mechanism that wasn't among its routes.", "In our DFT code, a finer k-mesh moved barriers and reaction energies by under 0.01 eV on average (under 1%), and by 0.17 eV at most.", "Energies are electronic ones, extrapolated to no smearing, with no zero-point, thermal or entropy terms and no spin–orbit coupling. They hold for this slab and coverage, and the slab's size wasn't varied for this case."], "doubts": ["Some of these results are doubtful; see the notes after them."], "reacting_bonds": {"site_and_mechanism": "at an OH bonded to one La, with that group's own hydrogen", "bonds_to_form": ["H114–N124", "Si117–O113"], "bonds_to_break": ["O113–H114"], "bonds_free_to_break_or_stay": ["Si117–N124"]}, "outcome": "Two saddles were found on the path. The path's largest rise is from the path's end to the products apart.", "values": [{"quantity": "barrier", "definition": "The energy of saddle 2 less that of intermediate 1. It's the path's largest rise from a minimum to a later saddle. In HSE06-D3(BJ) and RPBE, another of the path's saddles or minima gives a larger value, which is the one given.", "eV": {"r²SCAN+rVV10": 0.11, "HSE06-D3(BJ)": 0.15, "rev-vdW-DF2": 0.11, "RPBE": 0.21}, "agreement": "The slab's 3 methods with dispersion span 0.04 eV, or 36% of r²SCAN+rVV10's value.", "zero_point_term_to_add_eV": {"r²SCAN+rVV10": 0.03}}, {"quantity": "saddle's energy from the gas"}, {"quantity": "reverse barrier", "definition": "The energy of saddle 2 less that of the path's end. It's the largest such rise on the way back from the path's end.", "eV": {"r²SCAN+rVV10": 0.26, "HSE06-D3(BJ)": 0.33, "rev-vdW-DF2": 0.19, "RPBE": 0.54}, "agreement": "The slab's 3 methods with dispersion span 0.14 eV, or 54% of r²SCAN+rVV10's value.", "zero_point_term_to_add_eV": {"r²SCAN+rVV10": -0.03}}, {"quantity": "largest rise", "definition": "Each method's own largest rise from one state to a later one, between the reactants and the products, among the states that it calculated. In r²SCAN+rVV10 it's from the path's end to the products apart.", "eV": {"r²SCAN+rVV10": 0.76, "HSE06-D3(BJ)": 0.83, "rev-vdW-DF2": 0.7, "RPBE": 0.29}, "agreement": "The slab's 3 methods with dispersion span 0.13 eV, or 17% of r²SCAN+rVV10's value."}, {"quantity": "adsorption energy"}, {"quantity": "reaction energy"}, {"quantity": "reaction energy to the lowest product found"}, {"quantity": "reaction energy before anything leaves"}, {"quantity": "desorption energy of what leaves", "definition": "The energy of the products apart less that of the path's end. It includes the surface's relaxation afterwards, and no barrier to it was searched for.", "eV": {"r²SCAN+rVV10": 0.76, "HSE06-D3(BJ)": 0.83, "rev-vdW-DF2": 0.7, "RPBE": -0.4}, "agreement": "The slab's 3 methods with dispersion agree on the sign, and span 0.13 eV, or 17% of r²SCAN+rVV10's value. RPBE, without dispersion, has the opposite sign to r²SCAN+rVV10."}], "notes": ["Where two minima follow each other on the path, the saddle between them wasn't located. They can differ in conformation or in bonding.", "In the search for the lowest product the protons around the graft could move. So its bridging O usually keeps an H, with a neighbouring group having lost one instead, and the graft can gain a further bond to the surface. The equation shows neither.", "No rate is given, since the barrier or the vibrations that were calculated don't support one.", "HSE06-D3(BJ)'s exact exchange is on VASP's coarser grid (PRECFOCK = Fast). "], "states": {"about": "All of these are r²SCAN+rVV10's, unless a key names another method. An atom's number is its place in the cell, and a bonded neighbour is any atom within about 1.3 times the sum of the covalent radii, which at a saddle can be a mere contact. Energies count from the surface before the step, with any arriving gas far away. An imaginary wavenumber is from DFT's curvature along a direction that the optimiser's model gave, so its size is roughly a lower limit. Stiff vibrations are the harmonic ones above 1300 cm⁻¹, of the atoms around the reacting bonds alone. A slab's gap and edges are those of the whole thin slab at its k-points, surface states and underside included, so they aren't the material's own. Where a molecule has no bound empty level, its LUMO is a state of its box. The dipole is the whole cell's, and is positive where its positive end is on top. Bader's charges are from VASP's smooth valence density, in basins that critic2 found, and in tests lay up to 0.23 e from those of our DFT code (about 6% of Si's, and 10% of H's). ", "in_order": [{"state": "the surface before the step", "is": "a minimum", "lengths_Å": {"O113–H114": 0.98}, "stiff_vibrations_per_cm": [1592, 2803, 3422, 3835], "bonded_neighbours_Å": {"O113": "H102 0.96, H114 0.98, La112 2.59", "H114": "O113 0.98"}, "bader_charges_e": {"O113": -1.36, "H114": 0.71}, "gap_eV": {"r²SCAN+rVV10": 5.78, "HSE06-D3(BJ)": 6.85}, "band_edges_from_the_vacuum_eV": {"r²SCAN+rVV10": {"highest_filled": -7.19, "lowest_empty": -1.41}, "HSE06-D3(BJ)": {"highest_filled": -8.06, "lowest_empty": -1.21}}, "dipole_e_Å": 0.56}, {"state": "the arriving gas", "is": "a molecule of SiC₆H₁₇N", "lengths_Å": {"Si117–N124": 1.72}, "stiff_vibrations_per_cm": [1367, 1401, 2144, 2209, 2221, 2992, 3025], "bonded_neighbours_Å": {"Si117": "H119 1.48, H120 1.48, H118 1.49, N124 1.72", "N124": "C122 1.47, C125 1.47, Si117 1.72"}, "bader_charges_e": {"Si117": 2.74, "N124": -1.56}, "homo_lumo_gap_eV": {"r²SCAN+rVV10": 4.94, "HSE06-D3(BJ)": 5.33}}, {"state": "the path's start", "is": "a minimum", "energy_eV": -1.14, "lengths_Å": {"H114–N124": 1.61, "Si117–O113": 3.34, "O113–H114": 1.05, "Si117–N124": 1.76}, "bonded_neighbours_Å": {"O113": "H102 0.96, H114 1.05, La112 2.49", "H114": "O113 1.05", "Si117": "H119 1.48, H118 1.48, H120 1.48, N124 1.76", "N124": "C122 1.50, C125 1.51, Si117 1.76"}, "bader_charges_e": {"O113": -1.34, "H114": 0.65, "Si117": 2.7, "N124": -1.49, "sum over the atoms from the gas": 0.11}, "gap_eV": {"r²SCAN+rVV10": 4.96, "HSE06-D3(BJ)": 5.81}, "dipole_e_Å": 0.62}, {"state": "saddle 1", "is": "a saddle", "energy_eV": -1.11, "lengths_Å": {"H114–N124": 1.3, "Si117–O113": 3.33, "O113–H114": 1.22, "Si117–N124": 1.78}, "angles_deg": {"O113–H114–N124": 177, "Si117–N124–H114": 100, "H114–O113–Si117": 32, "N124–Si117–O113": 48}, "imaginary_wavenumber_per_cm": 574, "bonded_neighbours_Å": {"O113": "H102 0.96, H114 1.22, La112 2.41", "H114": "O113 1.22, N124 1.30", "Si117": "H119 1.47, H118 1.48, H120 1.48, N124 1.78", "N124": "H114 1.30, C122 1.52, C125 1.52, Si117 1.78"}, "bader_charges_e": {"O113": -1.32, "H114": 0.58, "Si117": 2.7, "N124": -1.46}, "gap_eV": {"r²SCAN+rVV10": 5.68, "HSE06-D3(BJ)": 6.47}, "dipole_e_Å": 0.79}, {"state": "intermediate 1", "is": "a minimum", "energy_eV": -1.15, "lengths_Å": {"H114–N124": 1.1, "Si117–O113": 3.41, "O113–H114": 1.55, "Si117–N124": 1.81}, "bonded_neighbours_Å": {"O113": "H102 0.96, La112 2.32", "H114": "N124 1.10", "Si117": "H119 1.47, H118 1.47, H120 1.47, N124 1.81", "N124": "H114 1.10, C122 1.53, C125 1.54, Si117 1.81"}, "bader_charges_e": {"O113": -1.33, "H114": 0.57, "Si117": 2.69, "N124": -1.46}, "gap_eV": {"r²SCAN+rVV10": 5.78, "HSE06-D3(BJ)": 6.6}, "dipole_e_Å": 0.97}, {"state": "saddle 2", "is": "a saddle", "energy_eV": -1.04, "lengths_Å": {"H114–N124": 1.04, "Si117–O113": 2.9, "O113–H114": 1.82, "Si117–N124": 1.83}, "angles_deg": {"O113–H114–N124": 145, "Si117–N124–H114": 98, "H114–O113–Si117": 50, "N124–Si117–O113": 66}, "bonded_neighbours_Å": {"O113": "H102 0.96, La112 2.29", "H114": "N124 1.04", "Si117": "H119 1.47, H120 1.47, H118 1.48, N124 1.83", "N124": "H114 1.04, C122 1.53, C125 1.54, Si117 1.83"}, "bader_charges_e": {"O113": -1.35, "H114": 0.55, "Si117": 2.69, "N124": -1.42}, "gap_eV": {"r²SCAN+rVV10": 5.77, "HSE06-D3(BJ)": 6.63}, "dipole_e_Å": 0.88}, {"state": "intermediate 2", "is": "a minimum", "energy_eV": -1.22, "lengths_Å": {"H114–N124": 1.03, "Si117–O113": 1.97, "O113–H114": 2.25, "Si117–N124": 1.91}, "bonded_neighbours_Å": {"O113": "H102 0.97, Si117 1.97, La112 2.40", "H114": "N124 1.03", "Si117": "H120 1.49, H119 1.49, H118 1.51, N124 1.91, O113 1.97", "N124": "H114 1.03, C122 1.53, C125 1.53, Si117 1.91"}, "bader_charges_e": {"O113": -1.41, "H114": 0.48, "Si117": 2.77, "N124": -1.32}, "gap_eV": {"r²SCAN+rVV10": 5.02, "HSE06-D3(BJ)": 5.86}, "dipole_e_Å": 0.18}, {"state": "the path's end", "is": "a minimum", "energy_eV": -1.3, "lengths_Å": {"H114–N124": 1.02, "Si117–O113": 1.67, "O113–H114": 3.11, "Si117–N124": 3.42}, "bonded_neighbours_Å": {"O113": "H102 1.00, Si117 1.67, La112 2.53", "H114": "N124 1.02", "Si117": "H119 1.47, H118 1.47, H120 1.49, O113 1.67", "N124": "H114 1.02, C125 1.48, C122 1.48"}, "bader_charges_e": {"O113": -1.54, "H114": 0.41, "Si117": 2.76, "N124": -1.13}, "gap_eV": {"r²SCAN+rVV10": 3.67, "HSE06-D3(BJ)": 4.88}, "dipole_e_Å": 0.32}, {"state": "the surface after the step", "is": "a minimum", "lengths_Å": {"Si117–O113": 1.66}, "stiff_vibrations_per_cm": [2231, 2236, 2252, 2567, 2803], "bonded_neighbours_Å": {"O113": "H102 1.03, Si117 1.66, La112 2.55", "Si117": "H119 1.48, H120 1.48, H118 1.48, O113 1.66"}, "bader_charges_e": {"O113": -1.54, "Si117": 2.77}, "gap_eV": {"r²SCAN+rVV10": 5.78, "HSE06-D3(BJ)": 6.95}, "band_edges_from_the_vacuum_eV": {"r²SCAN+rVV10": {"highest_filled": -7.4, "lowest_empty": -1.62}, "HSE06-D3(BJ)": {"highest_filled": -8.25, "lowest_empty": -1.3}}, "dipole_e_Å": 0.46}, {"state": "the leaving gas", "is": "a molecule of C₆H₁₅N", "lengths_Å": {"H114–N124": 1.02}, "stiff_vibrations_per_cm": [1304, 1335, 1342, 1482, 2901, 3006, 3441], "bonded_neighbours_Å": {"H114": "N124 1.02", "N124": "H114 1.02, C125 1.46, C122 1.47"}, "bader_charges_e": {"H114": 0.38, "N124": -1.14}, "homo_lumo_gap_eV": {"r²SCAN+rVV10": 5.01, "HSE06-D3(BJ)": 5.44}}]}, "structures": {"about": "Positions in Å of the reacting groups and the atoms that hold them, with the vacuum along +z. The slab is periodic in its plane, so two bonded atoms may be printed a cell apart. The minima and saddles are r²SCAN+rVV10's.", "the path's start": "H102 3.80 -0.84 17.86; La112 4.40 0.21 15.00; O113 3.42 -0.92 16.98; H114 3.18 -1.94 16.87; Si117 2.69 -3.81 18.49; H118 2.86 -5.22 18.92; H119 1.35 -3.32 18.87; H120 3.69 -2.98 19.22; C121 4.13 -5.56 15.92; C122 4.15 -4.05 16.12; C123 5.40 -3.65 16.90; N124 2.90 -3.52 16.77; C125 1.68 -3.71 15.91; C126 0.83 -4.92 16.29; C127 0.82 -2.45 15.89; H128 4.10 -6.09 16.88; H129 3.29 -5.89 15.31; H130 5.05 -5.86 15.40; H131 4.18 -3.56 15.14; H132 5.44 -4.14 17.88; H133 5.47 -2.57 17.06; H134 6.28 -3.97 16.34; H135 2.07 -3.87 14.90; H136 0.31 -4.76 17.25; H137 1.42 -5.84 16.37; H138 0.06 -5.07 15.54; H139 1.34 -1.62 15.42; H140 -0.09 -2.64 15.32; H141 0.52 -2.16 16.91", "saddle 1": "H102 3.65 -0.71 17.84; La112 4.37 0.21 15.03; O113 3.36 -0.86 16.93; H114 3.10 -2.05 16.83; Si117 2.61 -3.71 18.48; H118 2.74 -5.15 18.79; H119 1.26 -3.22 18.83; H120 3.61 -2.94 19.25; C121 4.14 -5.37 15.90; C122 4.16 -3.87 16.14; C123 5.38 -3.49 16.97; N124 2.89 -3.33 16.76; C125 1.68 -3.54 15.85; C126 0.86 -4.78 16.20; C127 0.79 -2.30 15.86; H128 4.06 -5.93 16.84; H129 3.34 -5.67 15.23; H130 5.08 -5.66 15.42; H131 4.23 -3.35 15.17; H132 5.41 -4.04 17.92; H133 5.43 -2.42 17.19; H134 6.28 -3.77 16.42; H135 2.10 -3.66 14.85; H136 0.31 -4.64 17.14; H137 1.47 -5.68 16.28; H138 0.11 -4.93 15.42; H139 1.30 -1.44 15.42; H140 -0.10 -2.51 15.26; H141 0.47 -2.04 16.87", "saddle 2": "H102 3.87 -0.49 17.77; La112 4.36 0.26 15.07; O113 3.37 -0.58 16.95; H114 2.69 -2.13 16.27; Si117 2.35 -2.92 18.33; H118 1.88 -4.20 18.89; H119 1.49 -1.82 18.76; H120 3.76 -2.71 18.70; C121 2.64 -5.51 16.20; C122 3.08 -4.11 15.82; C123 4.56 -3.89 16.09; N124 2.24 -3.04 16.51; C125 0.80 -2.97 15.96; C126 -0.21 -3.66 16.86; C127 0.44 -1.52 15.71; H128 2.79 -5.71 17.26; H129 1.60 -5.71 15.94; H130 3.24 -6.22 15.64; H131 2.89 -3.94 14.76; H132 4.84 -4.13 17.12; H133 4.86 -2.87 15.86; H134 5.13 -4.56 15.43; H135 0.85 -3.49 15.00; H136 -0.37 -3.09 17.78; H137 0.08 -4.68 17.11; H138 -1.15 -3.70 16.32; H139 1.12 -1.06 14.98; H140 -0.57 -1.47 15.31; H141 0.48 -0.93 16.63", "the path's end": "H102 5.44 -0.28 17.32; La112 4.41 0.17 14.98; O113 4.51 -0.66 17.37; H114 2.62 -2.28 15.51; Si117 4.06 -1.48 18.75; H118 4.23 -2.94 18.61; H119 2.66 -1.13 19.06; H120 4.95 -0.98 19.83; C121 1.57 -5.13 16.84; C122 2.25 -4.18 15.86; C123 3.73 -4.50 15.75; N124 2.12 -2.76 16.25; C125 0.75 -2.21 16.21; C126 0.04 -2.31 17.56; C127 0.83 -0.75 15.79; H128 1.90 -4.94 17.86; H129 0.48 -5.03 16.80; H130 1.81 -6.16 16.57; H131 1.79 -4.33 14.87; H132 4.22 -4.43 16.73; H133 4.23 -3.81 15.07; H134 3.88 -5.51 15.37; H135 0.15 -2.76 15.46; H136 0.54 -1.68 18.29; H137 0.01 -3.33 17.94; H138 -1.00 -1.96 17.46; H139 1.25 -0.65 14.78; H140 -0.15 -0.28 15.78; H141 1.45 -0.20 16.50"}, "notes_on_the_results": {"doubts": ["The search met a form of the surface 0.26 eV below the one that it began from, and energies count from the lower. A state that doesn't share that form may be too high by about as much.", "At saddle 2 none of the step's own bonds is clearly forming or breaking: each is either well beyond a bond's length or little changed by the unstable mode, in which H114 moves most. So it's either a very loose saddle or that of another motion on the way, such as a group's turning. Values that rest on it are this path's, and a better path may lie lower.", "The surface from which the energies count is still metastable. "]}, "run_times": ["search for the lowest product with the learned potential PET-MAD and D3(BJ), 4 runs (127 to 143 atoms): 445 to 735 s each on 16 vCPUs (AMD EPYC, Intel Xeon).", "first guesses at the step's saddles with the learned potential PET-MAD and D3(BJ), 4 runs (127 to 143 atoms): 566 to 854 s each on 16 vCPUs (AMD EPYC).", "relaxations with a learned potential, and not DFT, 5 runs (116 to 141 atoms): 30 to 59 s each on one shared H100.", "checks of the proposed structures with the learned potential PET-MAD and D3(BJ), 5 runs (127 to 143 atoms): 70 to 414 s each on 8 vCPUs (AMD EPYC, Intel Xeon).", "r²SCAN+rVV10 relaxation in VASP, with the learned potential PET-MAD choosing the steps (112 atoms): 765 s on 16 vCPUs (AMD EPYC).", "r²SCAN+rVV10 single point in VASP, after a rough start in RPBE, 32 runs (112 to 141 atoms): 249 to 959 s each on 32 vCPUs (AMD EPYC, Intel Xeon).", "r²SCAN+rVV10 relaxation of a molecule in VASP, with the learned potential PET-MAD choosing the steps, 5 runs (3 to 31 atoms): 92 to 3,383 s each on 8 vCPUs (AMD EPYC, Intel Xeon).", "r²SCAN+rVV10 single point of a molecule in VASP, after a rough start in RPBE, 5 runs (3 to 31 atoms): 86 to 717 s each on 8 vCPUs (AMD EPYC, Intel Xeon).", "r²SCAN+rVV10 relaxation in VASP, with the learned potential PET-MAD choosing the steps, 25 runs (116 to 141 atoms): 411 to 1,885 s each on 32 vCPUs (AMD EPYC, Intel Xeon).", "search for the step's paths with the learned potential PET-MAD and D3(BJ) (141 atoms): 9,272 s on 16 vCPUs (Intel Xeon).", "searches for saddles and their ends with a learned potential, and not DFT, 3 runs (141 atoms): 26 to 494 s each on one shared H100.", "turning groups about their bonds, with no energies: 4 s on 4 vCPUs (AMD EPYC).", "r²SCAN+rVV10 search for saddles and their ends in VASP, with the learned potential PET-MAD choosing the steps, 2 runs (141 atoms): 1,501 to 13,171 s each on 32 vCPUs (AMD EPYC).", "relaxations with the learned potential PET-MAD and D3(BJ), 2 runs (119 atoms): 77 to 241 s each on 16 vCPUs (AMD EPYC).", "rev-vdW-DF2 single point in VASP, after a rough start in RPBE, 9 runs (116 to 141 atoms): 284 to 1,109 s each on 16 vCPUs (AMD EPYC, Intel Xeon).", "RPBE single point in VASP, after a rough start in RPBE, 9 runs (116 to 141 atoms): 298 to 844 s each on 16 vCPUs (AMD EPYC, Intel Xeon).", "HSE06-D3(BJ) single point in VASP, after a rough start in RPBE, 9 runs (116 to 141 atoms): 504 to 971 s each on 32 vCPUs (AMD EPYC, Intel Xeon).", "rev-vdW-DF2 single point of a molecule in VASP, after a rough start in RPBE, 2 runs (22 to 25 atoms): 141 to 179 s each on 8 vCPUs (AMD EPYC).", "RPBE single point of a molecule in VASP, after a rough start in RPBE, 2 runs (22 to 25 atoms): 62 to 101 s each on 8 vCPUs (AMD EPYC).", "HSE06-D3(BJ) single point of a molecule in VASP, after a rough start in RPBE, 2 runs (22 to 25 atoms): 76 to 85 s each on 8 vCPUs (AMD EPYC, Intel Xeon).", "r²SCAN+rVV10 force constants by finite differences in VASP, 8 runs (116 to 141 atoms): 3,201 to 10,385 s each on 32 vCPUs (AMD EPYC, Intel Xeon).", "r²SCAN+rVV10 force constants by finite differences in VASP, 2 runs (22 to 25 atoms): 3,141 to 5,791 s each on 8 vCPUs (AMD EPYC)."]}